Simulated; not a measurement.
{"formula": "CaV2O6", "space_group": "C2/m", "property": "relaxed structure and ground state", "method": {"name": "r²SCAN+D3", "program": "dft", "in_general": "The crystal is relaxed with density functional theory in a plane-wave PAW code, using r²SCAN+D3, with spin. That is r²SCAN, a meta-GGA functional, with the D3(BJ) correction for dispersion forces. DFT starts from a learned potential's guess (PET-MAD or PET-OMat) where that lies near the starting structure, and from the starting structure too where the guess goes far. A few collinear magnetic orders are tried wherever a moment survives, and the relaxation keeps the starting symmetry unless such an order lowers it. All this is at 0 K, for perfectly ordered crystals, without zero-point energy, spin–orbit coupling or a Hubbard U. D3 adds an attraction between pairs of atoms, whose strength goes by their elements and their numbers of neighbours. It is used with Becke–Johnson damping and without its three-body term. D4 has one, but its pair terms differ too, since they depend on charges and have other fitted numbers. In the binding between layers, chains or molecules, that difference outweighed the triples in about half of 38 crystals that we compared. For some elements the pairs' strength can change abruptly with the number of neighbours, which put steps of up to 75 meV per atom in the energies of their measured crystals as we scaled the cells. Such steps turned up with Cr, Mn, Fe, Co, Ni, Ge, Mo, Tc, Ru, Pd, In, Sn, W, Re, Tl and Pb, though seldom with some of them."}, "structure": {"cell": {"a": 9.812, "b": 3.63, "c": 7.099, "beta": 104.69}, "sites": [["Ca", "2a", 0, 0, 0], ["V", "4i", 0.2283, 0, 0.6679], ["O", "4i", 0.0756, 0, 0.717], ["O", "4i", 0.2544, 0, 0.3992], ["O", "4i", 0.3531, 0, 0.8785]], "relaxed_in": "r²SCAN+D3", "starting_structure": "a calculated one from the Materials Project", "before_relaxation": {"space_group": "C2/m", "cell": {"a": 10.053, "b": 3.643, "c": 7.138, "beta": 104.05}, "sites": [["Ca", "2a", 0, 0, 0], ["V", "4i", 0.2327, 0, 0.6695], ["O", "4i", 0.0832, 0, 0.723], ["O", "4i", 0.2498, 0, 0.3978], ["O", "4i", 0.3567, 0, 0.8769]]}}, "values": {"volume_Å3_per_atom": 13.59, "density_g_per_cm3": 3.23, "formation_energy_eV_per_atom": -2.813, "band_gap_eV": 3.18, "least_direct_gap_eV": 3.18, "magnetic_order": "none"}, "notes_on_the_results": {"notes": ["Relaxed CaV₂O₆: space group C2/m, 9 atoms in the primitive cell, 13.59 Å³ per atom, 3.23 g/cm³", "Neighbours: Ca has 6 O (2 at 2.31 and 4 at 2.34 Å) [CaO₆ octahedron, angles 78 to 102°]. V has 5 O (2 at 1.62 to 1.67 and 3 at 1.89 to 1.99 Å, the nearest two 108° apart). O1 has 1 V at 1.62 Å and 1 Ca at 2.31 Å. O2 has 3 V (2 at 1.89 and 1 at 1.99 Å). O3 has 1 V at 1.67 Å and 2 Ca at 2.34 Å. The shortest V–V distance is 3.11 Å, Ca–V 3.57 Å and Ca–Ca 3.63 Å.", "DFT ends in this structure both from the starting structure and from a learned potential's guess.", "Formation energy: −2.813 eV per atom, from fcc Ca (space group Fm-3m), bcc V (space group Im-3m) and O₂ molecules.", "Magnetism: no moments survive from a start with parallel spins.", "Band gap (r²SCAN+D3): 3.18 eV, direct, at the zone-boundary point k = (1, 0, 0). The conduction bands are as low at the zone-boundary point k = (0.5, 0.5, 0), to within 0.01 eV. Here k is in the reciprocal axes of the conventional cell."]}, "run_times": {"this_calculation": ["r²SCAN+D3 single point, 3 runs (9 atoms): from 7 s (300 k-points) to 15 s (100 k-points, spin-polarised) on 4 vCPUs (AMD EPYC), summing to 37 s.", "r²SCAN+D3 relaxation, 3 runs (9 atoms): from 5 s (100 k-points, 2 steps) to 16 s (80 k-points, 10 steps) on 4 vCPUs (AMD EPYC), summing to 31 s.", "r²SCAN+D3 single point with band energies, 2 runs (9 atoms, 100 k-points): 9 s (bands at 155 k-points) and 12 s (bands at 12 k-points) on 4 vCPUs.", "s-dftd3, D3 dispersion energies at several volumes (9 atoms): 1 s on 4 vCPUs (AMD EPYC).", "Together these used 6.0 vCPU-minutes."]}}